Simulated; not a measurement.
{"property": "adsorption energy", "adsorbate": "HF", "adsorbate_name": "hydrogen fluoride", "adsorbate_formula": "HF", "surface": "bare TiC(100)", "series": ["Adsorption of the hydrides of C, N, O and F on bare TiC(100), changing the element", "Adsorption of the hydrogen halides on bare TiC(100), changing the halogen", "Adsorption of HF on the bare (100) faces of cubic nitrides and carbides, changing the compound"], "definition": "The energy of the slab with one adsorbate, less those of the relaxed clean slab and the free adsorbate, so that a negative one means binding. It has no zero-point, thermal or spin–orbit term.", "method": "Plane-wave PAW DFT, with a dipole correction and Gaussian smearing of 0.2 eV, extrapolated to none. r²SCAN+rVV10 relaxed the slabs at a cutoff of 570 eV with a shifted 2×2 mesh, and their energies are single points with a Γ-centred 3×3 mesh. rev-vdW-DF2, vdW-DF2 and RPBE each relaxed the lowest structure and its references again, with no search of its own (so a looser form may be lower in it) and with the slab scaled to its own lattice, at 510 eV (570 for vdW-DF2). The free adsorbate is in a box, at Γ with 0.01 eV of smearing. The DFT code's cutoffs are the middle of a smooth edge, and its single points have its search for lower electronic states. The slab's runs have no spin.", "slab": "The slab was cut from the bulk crystal, with 4 atomic layers. The lowest 2 are held at the bulk's places. Its cell has 52 Ti and 52 C, and one adsorbate on one side, which is 0.82 per nm².", "search": "The learned potential PET-MAD with D3 and another learned potential proposed poses from 208 starts and 24 further moves. DFT took a few steps in 8 trials, and went on to relax 4. The search was for the whole molecule, and didn't look for its reactions, whose products may lie much lower. Starts were put in contact, so a barrier may lie between the gas and a structure here.", "known_errors": "Against 5 measured energies of small molecules on RuO₂, IrO₂ and TiN, r²SCAN+rVV10 failed our check. It missed them by 0.47 eV on average (41% of their mean), mostly binding too strongly. The other methods' errors in the energies were 31% in rev-vdW-DF2, 17% in vdW-DF2 and 36% in RPBE. None of those adsorbates had F. Against the RPA on its own structures, on Cu, Ru, Mo and TiN, r²SCAN+rVV10 bound molecules more strongly by 0.42 eV on average (44%, in 38 cases), and atoms and radicals by 0.45 eV (12%, in 17). rev-vdW-DF2 did so by 21% and 13%. In 70 random cases, two searches that were at least as thorough as this one differed by over 0.05 eV in five (by up to 1.2 eV, or about 50%), and in a sixth only one of them found a minimum with the molecule whole. So a lower structure is missed in a few per cent or more. In 25 cases, 1.3 to 2 times the area moved the energy by 0.02 eV on average (1%), and 0.19 at most. On ten metallic faces two more held layers moved CO's and O's energies by 0.06 eV on average (2%), and by 0.13 at most.", "adsorption_energy_eV": {"r²SCAN+rVV10": -0.56, "rev-vdW-DF2": -0.47, "vdW-DF2": -0.39, "RPBE": -0.25}, "agreement": "The 4 functionals agree on the sign. They span 0.31 eV, or 55% of r²SCAN+rVV10's value.", "lower_product_from_another_start": {"about": "So in r²SCAN+rVV10 the whole adsorbate is at best metastable. The barrier to this wasn't calculated and may be high, and other products may lie lower.", "binding": "It is split into F (bonded to the surface's Ti) and H (bonded to the surface's C). Within the adsorbate 1 F–H bond opened. Within the slab 3 Ti–C bonds opened and 1 C–C bond formed.", "energy_from_the_same_zero_eV": {"r²SCAN+rVV10": -1.71, "rev-vdW-DF2": -1.44, "vdW-DF2": -2.11, "RPBE": -1.23}}, "log10_of_the_desorption_rate_per_s": {"about": "Only an estimate, which takes the binding energy for the barrier. Its prefactor of 1e15 per second is assumed, and could be off by two or three powers of ten. Each 0.1 eV of error in the energy is about another, and r²SCAN+rVV10 mostly binds too strongly, so the true rate is probably higher, and may lie outside the range. A reaction may come first.", "150 °C": {"r²SCAN+rVV10": 8, "range_over_the_functionals": [8, 12]}, "300 °C": {"r²SCAN+rVV10": 10, "range_over_the_functionals": [10, 13]}}, "in_r²SCAN+rVV10": {"geometry": {"about": "A bond here is a distance within 0.4 Å of the sum of two covalent radii, or 0.3 Å with H.", "binding": "Its F is bonded to 1 Ti of the surface.", "bonds_to_the_surface": {"adsorbate F to surface Ti (which had 5 C among its neighbours)": {"ang": [2.33], "bond_index_ICOBI": [0.15]}}, "height_of_its_lowest_F_over_the_outermost_C_and_Ti_ang": 2.23, "its_most_changed_bonds_free_and_adsorbed_ang": {"F–H": [[0.921, 0.99]]}, "largest_move_in_the_slab_but_for_H_ang": {"Ti": 0.06}, "shortest_distance_to_its_periodic_images_ang": 10.22}, "parts_of_the_energy_eV": {"straining_the_slab": 0.04, "straining_the_adsorbate": 0.12, "joining_the_two_in_those_shapes": -0.72}, "rVV10's_term_within_the_whole_eV": -0.09, "bader_charges_e": {"net_on_the_adsorbate's_atoms": -0.12, "at_its_closest_bonds_before_and_after": {"adsorbate F": [-0.72, -0.77], "surface Ti (which had 5 C among its neighbours)": [1.78, 1.83]}}, "dipole_of_the_free_adsorbate_debye": 1.79, "work_function_clean_and_covered_eV": [4.51, 4.73], "d_band_centre_of_the_clean_site_from_the_fermi_level_eV": {"Ti": 1.78}, "vibrations": {"about": "Harmonic and unscaled. The slab is fixed but for atoms bonded to the adsorbate (unless 6.5 or more times as heavy as their partner), so some modes are partly the slab's. The zero-point change is with all of it fixed. The adsorbed list has only modes with over 12% of their kinetic energy on the adsorbate. Modes against the surface are rough, and those under 100 cm⁻¹ aren't listed.", "free_per_cm": [4092], "adsorbed_per_cm": [2691, 873, 711, 175, 128, 114], "change_of_zero_point_energy_on_adsorption_eV": 0.04}, "structure": {"about": "In Å, from the slab's nearest atom, with z along the outward normal.", "cell_ang": [[11.016, 0.0, 0.0], [0.0, 11.016, 0.0], [0.0, 0.0, 24.0]], "adsorbate": ["F 0.30 -1.51 2.16", "H 0.14 -0.70 1.62"], "nearest_atoms_of_the_slab": ["C 0.00 0.00 0.00", "Ti 0.43 -2.16 -0.07", "Ti -2.13 -0.44 -0.13", "Ti 2.13 0.41 -0.13", "C -1.70 -2.57 -0.04", "C 2.56 -1.72 -0.04", "Ti -0.42 2.10 -0.12", "C 0.85 -4.26 -0.02", "Ti 0.01 -0.03 -2.22", "C -2.54 1.68 -0.02"]}}, "as_the_other_functionals_relaxed_it": {"rev-vdW-DF2": {"lattice_longer_by_percent": 0.0, "bond_from_its_F_to_Ti_ang": 2.39}, "vdW-DF2": {"lattice_longer_by_percent": 2.0, "bond_from_its_F_to_Ti_ang": 2.51}, "RPBE": {"lattice_longer_by_percent": 0.9, "binding": "No atom of it is within bonding distance of the surface, and it has no ordinary hydrogen bond.", "distance_from_its_H_to_C_ang": 1.92}}, "orbital_levels_from_the_vacuum_eV": {"about": "An empty level within 1.2 eV of the vacuum is left out.", "r²SCAN+rVV10": {"free_adsorbate": {"highest_filled": -10.07}}}, "runs_below": "They are those on the slab with its adsorbate, and any that ran out of memory. The references' had like inputs, and are left out with their warnings. The first steps were stopped after six on purpose, which the DFT code can call a failure.", "run_times": ["relaxations with a learned potential, and not DFT (106 atoms): 19 s on one shared H100.", "search for poses with the learned potential PET-MAD-S 1.6.0 and D3 (106 atoms): 746 s on 16 vCPUs (AMD EPYC).", "r²SCAN+rVV10 first steps from several poses in the DFT code, 3 runs (106 atoms): 424 to 929 s each on 8 vCPUs (AMD EPYC).", "r²SCAN+rVV10 relaxation, 3 runs (106 atoms): 132 to 273 s each on 8 vCPUs (AMD EPYC).", "r²SCAN+rVV10 forces at displaced structures, for vibrations, in the DFT code (106 atoms): 1,266 s on 8 vCPUs (AMD EPYC).", "run in the DFT code that needed more memory, 2 runs: 390 to 559 s each on 8 vCPUs (AMD EPYC).", "r²SCAN+rVV10 single point (106 atoms): 1,060 s on 16 vCPUs (Intel Xeon).", "r²SCAN+rVV10 single point (106 atoms): 456 s on 8 vCPUs (AMD EPYC).", "rev-vdW-DF2 relaxation, 2 runs (106 atoms): 138 to 174 s each on 8 vCPUs (AMD EPYC).", "rev-vdW-DF2 single point, 2 runs (106 atoms): 124 to 150 s each on 8 vCPUs (AMD EPYC).", "vdW-DF2 relaxation, 2 runs (106 atoms): 292 to 311 s each on 8 vCPUs (AMD EPYC).", "vdW-DF2 single point, 2 runs (106 atoms): 164 to 171 s each on 8 vCPUs (AMD EPYC, Intel Xeon).", "RPBE relaxation, 2 runs (106 atoms): 164 to 348 s each on 8 vCPUs (AMD EPYC).", "RPBE single point, 2 runs (106 atoms): 147 to 150 s each on 8 vCPUs (AMD EPYC)."]}